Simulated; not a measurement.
{"formula": "Na6MnS4", "space_group": "P6_3mc", "property": "phonon spectrum", "method": {"name": "harmonic phonons by finite displacements in r²SCAN", "program": "The DFT code for the forces and phonopy 4.13 for the interpolation, with our own scripts for the force constants and sums", "known_error": "In our tests of r²SCAN on magnetic insulators, mostly with a U, the highest optical frequency at Γ, without any longitudinal shift, was typically 1% from the measured one and at worst 35% (17 crystals), and the entropy, which lacks the spins' part, up to 22% too low (4)."}, "notes": ["The force constants are from frozen waves at 6 distinct wavevectors, on a superlattice that is at least 13 Å across.", "Its magnetic state has less symmetry than its space group, as has any distortion that comes with it, which can split modes, and where it makes two kinds of one named point, the softer is listed.", "The LO–TO splitting is from Born charges and ε∞ found by perturbation theory with PBEsol+U, on the crystal as relaxed in PBEsol+U, with a U of 3.9 eV on Mn, so the longitudinal modes and the highest frequency are less sure than the rest.", "The optical frequencies at Γ are without the shift of the longitudinal modes.", "The sums over the modes are given whether or not the crystal survives to each temperature, and leave out anharmonicity, thermal expansion and the spins' part.", "An instability between the calculated wavevectors could be missed, as could a weak one to a uniform strain.", "The Debye temperature is that of a Debye spectrum with the same mean frequency, and can lie far from the usual one, which rests on the sound waves.", "The dispersion's lines are in the reciprocal axes of the conventional cell, and run from Γ up to the wave that doubles the primitive cell. A point with * is interpolated, which is least sure for the lowest branches, and can make a real mode imaginary. At ζ = 0 the longitudinal modes have their shift for that direction. The moments make some equivalent directions unlike. Each line is only one of those, and its indices don't say which.", "The remaining notes are on the crystal's structure and ground state.", "r²SCAN can choose the wrong magnetic order, or give one to a crystal that really has none."], "caution": "The crystal's structure or ground state is in some doubt; see the notes after the results.", "structure": {"cell": {"a": 8.956, "c": 6.919}, "sites": [["Na", "6c", 0.1464, 0.8536, 0], ["Na", "6c", 0.4679, 0.5321, 0.3312], ["Mn", "2b", "1/3", "2/3", 0.7137], ["S", "2b", "1/3", "2/3", 0.0617], ["S", "6c", 0.1862, 0.8138, 0.6049]], "relaxed_in": "r²SCAN", "starting_structure": "a measured one from the Crystallography Open Database"}, "values": {"has_imaginary_modes": false, "highest_frequency_cm-1": 334, "optical_frequencies_at_gamma_cm-1": [78, 78, 88, 94, 94, 95, 102, 102, 103, 103, 107, 108, 108, 121, 121, 129, 129, 132, 133, 133, 143, 149, 151, 151, 152, 153, 153, 158, 158, 161, 161, 165, 175, 178, 178, 178, 178, 183, 183, 193, 195, 197, 197, 199, 199, 208, 221, 221, 222, 234, 234, 239, 240, 250, 250, 292, 292, 293, 295, 301, 304, 304, 307], "highest_longitudinal_frequency_at_gamma_cm-1": 334, "frequencies_at_zone_boundary_cm-1": {"M": [43, 45, 56, 63, 92, 92, 94, 96, 100, 104, 106, 107, 112, 113, 116, 117, 121, 123, 123, 126, 130, 131, 134, 135, 144, 144, 145, 147, 152, 157, 158, 159, 163, 166, 166, 168, 176, 180, 183, 189, 191, 191, 192, 194, 195, 195, 198, 202, 204, 205, 217, 221, 236, 238, 243, 243, 250, 256, 292, 293, 294, 296, 301, 313, 317, 331], "A": [51, 51, 51, 51, 83, 83, 83, 83, 89, 89, 101, 101, 108, 108, 108, 108, 129, 129, 130, 130, 130, 130, 134, 134, 135, 135, 135, 135, 135, 135, 161, 161, 161, 161, 161, 161, 183, 183, 183, 183, 200, 200, 200, 200, 214, 214, 214, 214, 214, 215, 230, 230, 239, 239, 239, 239, 239, 239, 298, 298, 298, 298, 299, 299, 318, 318], "L": [59, 59, 70, 70, 73, 73, 75, 75, 94, 94, 102, 102, 113, 113, 119, 120, 123, 123, 130, 130, 132, 132, 135, 135, 142, 142, 148, 148, 151, 151, 153, 153, 163, 163, 167, 167, 178, 178, 181, 181, 186, 186, 192, 192, 203, 203, 204, 204, 215, 215, 222, 222, 239, 239, 240, 240, 250, 250, 298, 298, 298, 298, 311, 311, 318, 318]}, "dispersion_cm-1": {"(ζ, 0, 0)": {"ζ = 0": [0, 0, 0, 78, 78, 88, 94, 94, 95, 102, 102, 103, 105, 107, 108, 108, 121, 121, 129, 129, 132, 133, 133, 143, 149, 151, 152, 152, 153, 158, 158, 161, 161, 165, 166, 175, 178, 178, 178, 181, 183, 184, 193, 195, 197, 197, 199, 208, 221, 221, 222, 224, 234, 234, 239, 240, 250, 262, 292, 292, 293, 295, 301, 304, 307, 334], "ζ = 1/4*": [25, 27, 52, 70, 78, 88, 91, 94, 101, 102, 105, 105, 109, 112, 113, 115, 120, 123, 124, 127, 131, 132, 136, 137, 146, 149, 149, 150, 154, 155, 157, 157, 164, 167, 171, 173, 175, 178, 179, 181, 182, 189, 191, 196, 197, 198, 199, 204, 207, 215, 220, 228, 232, 237, 241, 241, 253, 256, 292, 293, 294, 295, 303, 308, 311, 333], "ζ = 1/2": [43, 45, 56, 63, 92, 92, 94, 96, 100, 104, 106, 107, 112, 113, 116, 117, 121, 123, 123, 126, 130, 131, 134, 135, 144, 144, 145, 147, 152, 157, 158, 159, 163, 166, 166, 168, 176, 180, 183, 189, 191, 191, 192, 194, 195, 195, 198, 202, 204, 205, 217, 221, 236, 238, 243, 243, 250, 256, 292, 293, 294, 296, 301, 313, 317, 331]}, "(ζ, ζ, 0)": {"ζ = 0": [0, 0, 0, 78, 78, 88, 94, 94, 95, 102, 102, 103, 105, 107, 108, 108, 121, 121, 129, 129, 132, 133, 133, 143, 149, 151, 152, 152, 153, 158, 158, 161, 161, 165, 166, 175, 178, 178, 178, 181, 183, 184, 193, 195, 197, 197, 199, 208, 221, 221, 222, 224, 234, 234, 239, 240, 250, 262, 292, 292, 293, 295, 301, 304, 307, 334], "ζ = 1/3*": [52, 52, 65, 73, 73, 81, 97, 97, 99, 106, 106, 109, 109, 113, 116, 120, 120, 122, 124, 129, 129, 136, 136, 136, 141, 144, 144, 149, 149, 155, 157, 160, 160, 166, 173, 173, 174, 181, 183, 183, 190, 190, 193, 195, 195, 195, 198, 198, 204, 216, 216, 217, 233, 233, 243, 244, 256, 256, 293, 294, 294, 297, 297, 316, 316, 330], "ζ = 1/2": [43, 45, 56, 63, 92, 92, 94, 96, 100, 104, 106, 107, 112, 113, 116, 117, 121, 123, 123, 126, 130, 131, 134, 135, 144, 144, 145, 147, 152, 157, 158, 159, 163, 166, 166, 168, 176, 180, 183, 189, 191, 191, 192, 194, 195, 195, 198, 202, 204, 205, 217, 221, 236, 238, 243, 243, 250, 256, 292, 293, 294, 296, 301, 313, 317, 331]}, "(0, 0, ζ)": {"ζ = 0": [0, 0, 0, 78, 78, 88, 94, 94, 95, 102, 102, 103, 103, 107, 108, 108, 121, 121, 129, 129, 132, 133, 133, 143, 151, 151, 152, 153, 153, 155, 158, 158, 161, 161, 165, 177, 178, 178, 178, 178, 183, 183, 193, 197, 197, 199, 199, 208, 221, 221, 222, 234, 234, 239, 240, 242, 250, 250, 292, 292, 295, 298, 304, 304, 307, 329], "ζ = 1/4*": [29, 29, 56, 75, 75, 87, 87, 89, 89, 92, 93, 100, 100, 106, 114, 114, 124, 124, 128, 130, 131, 131, 134, 140, 140, 140, 142, 144, 148, 148, 157, 159, 159, 160, 160, 179, 179, 181, 181, 184, 197, 197, 198, 200, 200, 200, 200, 207, 221, 221, 226, 234, 234, 239, 239, 240, 246, 246, 294, 294, 298, 299, 302, 302, 308, 326], "ζ = 1/2": [51, 51, 51, 51, 83, 83, 83, 83, 89, 89, 101, 101, 108, 108, 108, 108, 129, 129, 130, 130, 130, 130, 134, 134, 135, 135, 135, 135, 135, 135, 161, 161, 161, 161, 161, 161, 183, 183, 183, 183, 200, 200, 200, 200, 214, 214, 214, 214, 214, 215, 230, 230, 239, 239, 239, 239, 239, 239, 298, 298, 298, 298, 299, 299, 318, 318]}}, "density_of_states": {"bin_width_cm-1": 20, "percent_of_modes": [0, 1, 3, 5, 6, 10, 12, 11, 9, 11, 7, 6, 6, 0, 6, 5, 1]}, "mean_frequency_cm-1": 172, "mean_frequency_by_element_cm-1": {"Na": 157, "Mn": 176, "S": 194}, "debye_temperature_of_the_mean_frequency_K": 330, "widest_gap_cm-1": 30, "branch_groups": [{"branches": 58, "range_cm-1": [0, 262], "kinetic_energy_percent": {"Na": 61, "S": 32}}, {"branches": 8, "range_cm-1": [292, 334], "kinetic_energy_percent": {"S": 71, "Mn": 21}}], "zero_point_energy_meV_per_atom": 32.0, "vibrational_free_energy_meV_per_atom": {"50 K": 32, "100 K": 28, "200 K": 10, "298 K": -19, "600 K": -151, "1000 K": -384}, "vibrational_entropy_J_per_K_mol_atoms": {"50 K": 3.0, "100 K": 10.6, "200 K": 23.7, "298 K": 32.7, "600 K": 49.6, "1000 K": 62.2}, "isochoric_heat_capacity_J_per_K_mol_atoms": {"50 K": 6.6, "100 K": 15.5, "200 K": 21.7, "298 K": 23.4, "600 K": 24.5, "1000 K": 24.8}, "isochoric_specific_heat_at_298_K_J_per_g_K": 0.801, "mean_on_site_force_constant_N_per_m": {"Na": 38, "Mn": 126, "S": 83}, "rms_displacement_along_one_axis_at_298_K_Å": {"Na": 0.151, "Mn": 0.11, "S": 0.123}, "rms_displacement_along_one_axis_at_0_K_Å": {"Na": 0.074, "Mn": 0.049, "S": 0.059}, "rms_displacement_by_axis_at_298_K_Å": {"Na": {"c": 0.155, "perpendicular to c": 0.149}, "Mn": {"c": 0.114, "perpendicular to c": 0.109}, "S": {"c": 0.125, "perpendicular to c": 0.122}}}, "ground_state": {"method": "r²SCAN", "program": "dft", "energy_above_hull_meV_per_atom": 0, "magnetic_order": "antiferromagnetic"}, "notes_on_the_results": {"notes": ["The zone's boundary is listed only where a wave doubles the cell. The softest mode there has 39% of its kinetic energy on Na, 38% on S and 23% on Mn, and moves the atoms mostly perpendicular to c.", "The forces are those of its calculated antiferromagnetic order at 0 K.", "The remaining notes are on the crystal's structure and ground state.", "Learned potentials relaxed some other structures of this formula and put them higher, and DFT didn't calculate them, so one may still be lower.", "Without a U, the gap in r²SCAN of a compound with moments on an open d shell can be several times too narrow."]}, "run_times": {"this_property": ["r²SCAN single point, 323 runs (spin-polarised): from 74 s (44 atoms, 32 k-points) to 4.6 min (88 atoms, 16 k-points) on 16 vCPUs, summing to 11 h.", "PBEsol+U single point, 2 runs (44 atoms, spin-polarised): 24 s (16 k-points) and 59 s (45 k-points) on 16 vCPUs (AMD EPYC).", "PBEsol+U relaxation (44 atoms, 16 k-points, spin-polarised, 4 steps): 36 s on 16 vCPUs (AMD EPYC).", "PBEsol+U single point with band energies, 2 runs (44 atoms, 45 k-points, spin-polarised): 83 s (bands at 11 k-points) and 2.7 min (bands at 50 k-points) on 16 vCPUs (AMD EPYC).", "PBEsol+U DFPT permittivity and Born charges with their ground state (44 atoms, 3×3×3 k-mesh, further k-points of its own for the field's response, spin-polarised): 5.8 min on 16 vCPUs (AMD EPYC).", "phonopy, phonon spectrum and thermal properties from given force constants (22 atoms): 16 s on 4 vCPUs (Intel Xeon).", "phonopy, phonon density of states from given force constants (22 atoms): 7 s on 4 vCPUs (Intel Xeon).", "phonopy, phonon dispersion from given force constants (22 atoms): 2 s on 4 vCPUs (Intel Xeon).", "Together these used 171 vCPU-hours."]}}